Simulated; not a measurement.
{"formula": "AgZnInTe3", "space_group": "Cm", "property": "quasiparticle band gap", "method": {"name": "G₀W₀ from r²SCAN with the DFT code's correction for the incomplete basis, without phonons or spin–orbit coupling, but for the values that name the coupling", "program": "The DFT code, with the basis correction from", "known_error": "In our tests on 29 compounds of Ag, G₀W₀ from r²SCAN with the basis correction and the self-energy's diagonal alone missed 16 measured band gaps by 0.2 eV on average (by 7% in the median) and by 0.4 at worst, and was too wide in 4 and too narrow in 12. It lay from 0.27 eV below to 0.70 eV above the 13 measured optical gaps, which excitons can lower, and differed from them by 9% in the median. Spin–orbit coupling was included in those tests."}, "notes": ["For the gap with spin–orbit coupling, each band edge is moved as the coupling moves it in r²SCAN.", "Coordinates of k are in the reciprocal axes of the conventional cell."], "caution": "Some of these results are doubtful; see the notes after them.", "structure": {"cell": {"a": 14.823, "b": 4.45, "c": 6.367, "beta": 115.52}, "sites": [["Ag", "2a", 0, 0, 0], ["Zn", "2a", 0.3389, 0, 0.3382], ["In", "2a", 0.6688, 0, 0.6552], ["Te", "2a", 0.1746, 0, 0.9364], ["Te", "2a", 0.4945, 0, 0.2489], ["Te", "2a", 0.8377, 0, 0.5656]], "relaxed_in": "r²SCAN+rVV10", "starting_structure": "a calculated one, made by putting other elements into a structure from the Materials Project or the Crystallography Open Database and relaxing it with the learned potential PET-OMat"}, "values": {"band_gap_eV": 1.21, "gap_type": "direct, or nearly so", "valence_top_at": "Γ", "conduction_bottom_at": "Γ", "least_direct_gap_eV": 1.21, "numerical_error_eV": 0.26, "quasiparticle_weight_at_valence_top": 0.75, "quasiparticle_weight_at_conduction_bottom": 0.78, "gap_between_the_same_states_in_r²SCAN_eV": 0.59, "gap_between_the_same_states_with_bare_exchange_eV": 6.2, "band_gap_with_spin_orbit_eV": 1.09, "gap_type_with_spin_orbit": "direct", "least_direct_gap_with_spin_orbit_eV": 1.09}, "ground_state": {"method": "r²SCAN+rVV10", "program": "dft", "energy_above_hull_meV_per_atom": 14, "band_gap_eV": 0.57, "band_gap_with_spin_orbit_eV": 0.45, "magnetic_order": "none"}, "notes_on_the_results": {"notes": ["G₀W₀ starts from r²SCAN without rVV10, whose gap on this structure is 0.59 eV.", "Other k-points, in another valley or along a flat band, lie so near an edge in energy that whether the gap is direct is too close to tell. Taken at face value, the valence band is 0.03 eV lower at the zone-boundary point k = (1, 0, 0) than at Γ.", "On 72 k-points, with the screening and the empty bands cut off at 100 eV, G₀W₀'s gap is an unconverged 1.01 eV between the final edge states. Extrapolating the mesh, from 36 and 72 points, changes that by +0.07 eV. The DFT code's own correction for the incomplete basis, taken from two further runs on that finer mesh, one without it and one with it and with the program's own choice of bands and screening cutoff, changes it by +0.13 eV. The numerical error is about ±0.26 eV, mostly from the basis. The basis's share of that error isn't measured for this crystal, but is taken as 40% of the correction, and at least 0.25 eV.", "The compact d levels of Ag and Zn converge very slowly with the basis in GW, so where they form a band edge, the gap rests on the DFT code's correction for that basis, and may be off by a few tenths of an eV. Its accuracy isn't established for Zn, where the error may be larger.", "As is usual, this G₀W₀ takes only the self-energy's diagonal, and linearises the quasiparticle equation. The weights Z are from the runs without the basis correction.", "The DFT code gives the quasiparticle levels and their correction for the basis, and our own scripts extrapolate them in k-points and interpolate them onto a denser mesh of k-points."]}, "run_times": {"this_property": ["G₀W₀@r²SCAN quasiparticle energies with their ground state, 2 runs (6 atoms, 476 bands, 100 eV screening cutoff): 16 s (36 k-points) and 26 s (72 k-points) on 16 vCPUs (AMD EPYC).", "r²SCAN+rVV10 single point with band energies, 2 runs (6 atoms, 135 k-points): 9 s (bands at 1 k-point) and 15 s (bands at 27 k-points) on 4 vCPUs.", "G₀W₀@r²SCAN quasiparticle energies without the basis correction, with their ground state (6 atoms, 72 k-points, 476 bands, 100 eV screening cutoff): 5.0 min on 4 vCPUs (Intel Xeon).", "G₀W₀@r²SCAN quasiparticle energies with the basis correction, with their ground state (6 atoms, 72 k-points, 290 bands, 100 eV screening cutoff): 4.2 min on 4 vCPUs (Intel Xeon).", "r²SCAN single point, 2 runs (6 atoms): 9 s (48 k-points) and 20 s (192 k-points) on 4 vCPUs (AMD EPYC).", "r²SCAN single point with band energies (6 atoms, 135 k-points, bands at 164 k-points): 15 s on 16 vCPUs (AMD EPYC).", "r²SCAN single point with band energies (6 atoms, 135 k-points, bands at 16 k-points): 21 s on 4 vCPUs (AMD EPYC).", "r²SCAN+SOC single point with band energies (6 atoms, 72 k-points, with a search for the band edges over many further k-points): 27 s on 4 vCPUs (AMD EPYC 9R45).", "r²SCAN single point with band energies (6 atoms, 135 k-points, bands at 1 k-point): 16 s on 4 vCPUs (Intel Xeon Platinum 8488C).", "Together these used 60 vCPU-minutes."]}}